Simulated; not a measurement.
{"formula": "ScNiB2", "space_group": "Pnma", "property": "orbital make-up of the electronic states", "method": {"name": "r²SCAN, with Löwdin's projections of the states", "program": "our DFT code", "known_error": "In our tests on 61 crystals, our DFT code and VASP agreed within 0.05 eV on a centre and 1 point on a share nine times in ten, but another choice of orbitals often changes a share by 10 to 60% of itself, and typically moves a centre by 0.1 eV, or by 0.3 for an early metal's d and 0.7 for a metal's p."}, "notes": ["Our DFT code projects the states on free atoms' orbitals, made orthogonal by Löwdin's method, and our own script averages over energy, so counts and shares are approximate.", "A shell's centre is the mean energy of the middle 80% of its filled states, over all its element's atoms, and its marks are the means around their 10% and 90% points. Its count includes its share of the bonds, so a formally empty shell has one too.", "Energies are from the Fermi level, and states are counted down to −12 eV, or −17 for Sc 3d and B 2p. A shell may have gaps between its marks, so its centre is a mean and needn't be a level. Weight in a distant band can pull a mark far out, and the centre too.", "Densities of states are of both spins, and are converged to about 5%, except beside narrow peaks and in dips. Those at the Fermi level are averaged over about 0.1 eV, so beside a steep edge they take in its tail.", "The rest of the states lies in shells that aren't named, such as most elements' outer s, or in no orbital, as between the atoms. Most metals' empty p shells aren't projected on, so their neighbours' counts and shares take in part of that weight.", "The d shell of Sc is wide enough to take in part of the neighbours' states, so its weight in the filled states and at the Fermi level can be too high."], "structure": {"cell": {"a": 5.564, "b": 3.362, "c": 8.807}, "sites": [["Sc", "4c", 0.1307, 0.25, 0.1336], ["Ni", "4c", 0.1226, 0.25, 0.4367], ["B", "4c", 0.0306, 0.25, 0.672], ["B", "4c", 0.2183, 0.25, 0.8346]], "relaxed_in": "r²SCAN", "starting_structure": "a calculated one from the Alexandria database"}, "values": {"filled_shells": {"Sc 3d": {"electrons_per_atom": 1.8, "centre_eV": -2.6, "lower_mark_eV": -7.4, "upper_mark_eV": -0.4}, "Ni 3d": {"electrons_per_atom": 8.7, "centre_eV": -2.69, "lower_mark_eV": -4.5, "upper_mark_eV": -1.1}, "B 2p": {"electrons_per_atom": 2.7, "centre_eV": -4.01, "lower_mark_eV": -8.2, "upper_mark_eV": -0.9}}, "states_at_the_fermi_level_per_eV_per_atom": 0.35, "mean_states_per_eV_per_atom_in_ranges_from_the_fermi_level": {"−1.5 to 0 eV": 0.5, "−0.3 to 0 eV": 0.35, "0 to 0.3 eV": 0.37, "0 to 1.5 eV": 0.38}, "shares_at_the_fermi_level_percent": {"Sc 3d": 39, "Ni 3d": 28, "B 2p": 25, "the rest": 8}, "states_at_the_fermi_level_per_eV_per_atom_of_its_element": {"Sc 3d": 0.56, "Ni 3d": 0.4, "B 2p": 0.17}}, "ground_state": {"method": "r²SCAN", "program": "our DFT code", "energy_above_hull_meV_per_atom": 34, "magnetic_order": "none"}, "notes_on_the_results": {"notes": ["Within 1.5 eV of the Fermi level the density of states, per eV and atom and averaged over about 0.1 eV, is highest (0.68) at −0.55 eV. Within 1.5 eV of the Fermi level it is lowest (0.29) at +0.45 eV."]}, "run_times": {"this_property": ["Our DFT code, r²SCAN single point with density of states (16 atoms, 308 k-points, 1,920-point k-mesh for the density of states): 36 s on 16 vCPUs (AMD EPYC)."]}}